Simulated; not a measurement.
{"formula": "CoGe", "space_group": "P6_3/mmc", "property": "relaxed structure and formation energy", "method": {"name": "r²SCAN", "program": "dft", "known_error": "On alloys and other crystals with few anions or none in our tests, it missed measured formation enthalpies by 0.05 eV per atom and volumes by 1.5% on average. Its competing phases and elements may have used any of our builds. Put on one zero, their energies agreed within 0.13 meV per atom in nine of ten, but about one magnetic run in fifty ended in another state."}, "notes": ["A learned potential took the relaxation's first steps, and DFT finished it. No distortion of lower symmetry was looked for, except any that an order of spins or orbitals brings, so the crystal may be unstable against one.", "The hull is built from a list of measured and predicted phases of these elements, in the same method. Most of those were relaxed by a learned potential and then loosely by DFT, which in a few left the potential's cell as it was.", "In our tests the cohesive energies of 22 transition metals missed by 0.4 eV per atom on average, and a compound carries its elements' errors in proportion.", "The states at the Fermi level are averaged over about 0.1 eV.", "The formation energy is relative to ferromagnetic fcc Co (lower in r²SCAN than its usual form) and diamond Ge.", "r²SCAN puts the magnetic metals Cr, Fe and Co too low in energy beside many of their compounds, so one that has been made can seem unstable, most of all where that element is among its competing phases. In our tests, the formation energies of CoSb, Co₂P, Zr₂Co, HfCo₂, FeGe, FeSi and Cr₃Si lay about 0.1 to 0.2 eV per atom above measured ones, but those of Pt's alloys with Cr or Fe (CrPt₃, FePt, FePt₃ and Fe₃Pt) lay about as far below."], "caution": "Some of these results are doubtful; see the notes after them.", "values": {"formation_energy_eV_per_atom": 0.008, "energy_above_hull_meV_per_atom": 112, "cohesive_energy_eV_per_atom": 4.3, "band_gap_eV": 0.0, "states_at_fermi_level_per_eV_per_atom": 0.54, "unenhanced_sommerfeld_coefficient_mJ_per_K2_per_mol_of_atoms": 1.27, "density_g_per_cm3": 8.18, "volume_Å3_per_atom": 13.36, "magnetic_order": "none", "dimensions_of_bonding": 3, "is_polar": false, "nearest_neighbours_Å": {"Co–Ge": 2.38}, "neighbours": {"Co": "6 Ge at 2.38 Å and 2 Co at 2.53 Å", "Ge": "6 Co at 2.38 Å [distorted trigonal prism]"}, "shortest_distances_of_other_pairs_Å": {"Ge–Ge": 3.24}, "lowest_mixture_of_other_formulas": [{"formula": "Co4Ge5", "space_group": "P-4c2", "share_of_atoms": 0.643, "formation_energy_eV_per_atom": -0.02, "structure_is_by_analogy": true}, {"formula": "Co3Ge2", "space_group": "R-3m", "share_of_atoms": 0.357, "formation_energy_eV_per_atom": -0.025, "structure_is_from": "OQMD"}], "energy_above_that_mixture_meV_per_atom": 29}, "measured": ["Measured on CoGe (P213): band gap 0 eV (metallic, no gap).", "Measured on CoGe (Ni3Sn4 type, C2/m): density 8.24 g/cm³ (pycnometric)."], "structure": {"cell": {"a": 3.49, "c": 5.064}, "sites": [["Co", "2a", 0, 0, 0], ["Ge", "2c", "1/3", "2/3", 0.25]], "relaxed_in": "r²SCAN", "before_relaxation": {"source": "a calculated one from the Alexandria database", "space_group": "P6_3/mmc", "cell": {"a": 3.516, "c": 5.131}, "sites": [["Co", "2a", 0, 0, 0], ["Ge", "2c", "1/3", "2/3", 0.25]]}}, "notes_on_the_results": {"notes": ["The crystal lies 112 meV per atom above another structure of this formula, one built by analogy with a form of NiGe, in space group Pnma. That structure has a formation energy of −0.104 eV per atom and 13.1 Å³ per atom, and is listed with 8 atoms in its primitive cell. On its own mesh of k-points, that structure's gap is 0.2 eV in r²SCAN (a full calculation may find another magnetic order, and a gap that differs by about 1 eV).", "Another structure of this formula, one from the Materials Project in space group P2_13, lies 27 meV per atom below the crystal.", "No lower state came from starting with parallel or opposed spins."]}, "run_times": {"relaxation_and_ground_state": ["The learned potential PET-OMat, first guess at the structure, which DFT may not use (4 atoms): 8 s on 4 vCPUs (Intel Xeon).", "r²SCAN single point, 11 runs: from 5 s (4 atoms, 700 k-points, light settings) to 19 s (8 atoms, 400 k-points, spin-polarised, light settings) on 4 vCPUs, summing to 1.8 min.", "r²SCAN relaxation (4 atoms, 968 k-points, 5 steps): 9 s on 4 vCPUs (Intel Xeon).", "r²SCAN relaxation (4 atoms, 4,693 k-points, 4 steps): 9 s on 16 vCPUs (AMD EPYC).", "r²SCAN single point with band energies (4 atoms, 968 k-points, bands at 304 k-points): 9 s on 4 vCPUs (Intel Xeon).", "Together these used 11 vCPU-minutes."]}}